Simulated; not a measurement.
{"formula": "RbHoO2", "space_group": "R-3m", "property": "large polarons", "method": {"name": "r²SCAN, by Fröhlich's model and Feynman's solution of it, from the band masses, the Born charges and the vibrations at Γ", "program": "our DFT code", "known_error": "In our tests on six simple semiconductors and halides, the electrons' coupling lay within 20% of the value that follows from measurements in five (listed by Devreese, arXiv:cond-mat/0004497) and was half of it in CuCl (whose measured phonon we took from memory), and holes, edges of d or f bands and compounds of Pb, Bi or Po weren't tested; none of those tests used our PAW files with 4f in the core."}, "notes": ["With 4f held in the core, the band edges are those of the other electrons, and the real crystal may have a 4f level between them.", "Masses are in electron masses, at the polar phonons' energy from each band edge, and α is the Fröhlich coupling. The model leaves out short-range forces, which can trap a carrier whatever its α.", "Here k is in the reciprocal vectors of the cell that is given.", "The remaining notes are on the crystal's structure and ground state.", "Ho is calculated as trivalent, with its 4f electrons held in the core, so their moment and levels are left out. Its PAW file is pslibrary's, regenerated with an added f projector that was set by agreement with VASP.", "The gap in r²SCAN is usually too narrow, but the 4f levels that are left out, above all Pr's and Tb's, can really lie inside a wide gap, and make the real one narrower still."], "structure": {"cell": {"a": 3.456, "c": 19.498}, "sites": [["Rb", "3a", 0, 0, 0], ["Ho", "3b", 0, 0, 0.5], ["O", "6c", 0, 0, 0.225]], "relaxed_in": "r²SCAN", "starting_structure": "a measured one from the Crystallography Open Database"}, "values": {"electron_frohlich_coupling": 2.59, "electron_polaron_binding_meV": 157, "electron_polaron_mass_m_e": 1.0, "hole_frohlich_coupling": null, "hole_polaron_binding_meV": null, "hole_polaron_mass_m_e": null, "mean_longitudinal_polar_phonon_meV": 59}, "ground_state": {"method": "r²SCAN", "program": "our DFT code", "energy_above_hull_meV_per_atom": 0, "magnetic_order_without_4f_moments": "none"}, "notes_on_the_results": {"notes": ["ε∞ is 3.46 and ε₀ is 14.4, and 1/ε∞ − 1/ε₀, as a mean over directions, is 0.218. The longitudinal polar modes that screen most lie at about 62 meV.", "Electrons, at the zone-boundary point k = (0, 0.5, 1): the conductivity mass is 0.57, and α uses ⟨√m⟩² = 0.60. Summed over the polar modes, α is 2.59, and with a mean phonon of 59 meV the length √(ħ/2mω) is 10.4 Å. The polaron is bound by 157 meV, and its mass is 1.0.", "Holes, at Γ: the conductivity mass is 1.7, and α uses ⟨√m⟩² = 1.7, over 2 bands. Summed over the polar modes, α is 4.44, and with a mean phonon of 58 meV the length √(ħ/2mω) is 6.1 Å. The polaron is bound by 274 meV, and its mass is 8.3. With the band's anisotropy, the coupling is taken to add to the polaron's mass as α = 5.43 would in a round band. The bands' mixing, which is left out, would make the polaron heavier. By direction and band, the masses run from about 0.44 to 5.9 or more, so one mass stands for them only roughly. None of these numbers for the holes counts as a value, since in r²SCAN another valley at a point near k = (0.27, 0, 1), or a flat stretch of the band, lies within 0.05 eV of their edge, and the model leaves that out."]}, "run_times": {"this_property": ["Our DFT code, r²SCAN DFPT Γ-point phonons, permittivity and Born charges with their ground state (4 atoms, 196 k-points, 256-point k-mesh for the field's response in a reduced basis, 672-point k-mesh for the sum of the electric susceptibility): 1.9 min on 4 vCPUs (Intel Xeon).", "Our DFT code, r²SCAN single point with band energies, 4 runs (4 atoms, 196 k-points): from 3 s (bands at 11 k-points) to 6 s (bands at 98 k-points) on 4 vCPUs (Intel Xeon), summing to 19 s.", "Together these used 8.9 vCPU-minutes."]}}